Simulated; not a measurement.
{"formula": "CsCrCl3", "space_group": "C2/c", "property": "magnetic ground state among collinear orders", "method": {"name": "r²SCAN+U+rVV10 (U = 1 eV on Cr)", "program": "dft", "known_error": "On oxides and halides with a U in our tests, it told rightly whether a magnet has a net moment or is an antiferromagnet in 158 of 184, missed measured ordered moments by 0.3 μB on average, and gave an order to 10 of 11 that really have none. Its competing phases and elements may have used one too. Put on one zero, their energies agreed within 0.13 meV per atom in nine of ten, but about one magnetic run in fifty ended in another state."}, "notes": ["The moments are spins alone, and a site's is that within a sphere whose radius is about 0.4 of its atom's shortest bond.", "A label such as Cl2 counts that element's sites, in the structure's order.", "In our tests on five chlorides and bromides, the gap in r²SCAN with a U was up to 1.5 eV too narrow.", "With a U, an order of the d orbitals can distort a crystal far more than it really does."], "caution": "Some of these results are doubtful; see the notes after them.", "structure": {"cell": {"a": 7.249, "b": 12.278, "c": 6.157, "beta": 92.73}, "sites": [["Cs", "4e", 0, 0.3366, 0.25], ["Cr", "4a", 0, 0, 0], ["Cl", "4e", 0, 0.8464, 0.25], ["Cl", "8f", 0.2431, 0.0841, 0.218]], "relaxed_in": "r²SCAN+U+rVV10 (U = 1 eV on Cr)", "starting_structure": "a calculated one from the Materials Project"}, "values": {"magnetic_order": "antiferromagnetic", "kind_of_order_is_decided_in_this_method": true, "net_moment_μB_per_formula_unit": 0.0, "site_moments_μB": {"Cr": [3.42, -3.42], "Cl2": [0.03, -0.03]}, "list_of_orders": [{"order": "the ground state's order (spins opposed in all of the Cr–Cr pairs at 3.11 Å, all at 7.12 Å and half at 7.17 Å)", "energy_meV_per_magnetic_atom": -41}, {"order": "spins opposed in all of the Cr–Cr pairs at 3.11 Å, none at 7.12 Å and none at 7.17 Å", "energy_meV_per_magnetic_atom": -41}, {"order": "spins opposed in all of the Cr–Cr pairs at 3.11 Å, none at 7.12 Å and all at 7.17 Å", "energy_meV_per_magnetic_atom": -41}, {"order": "spins opposed in half of the Cr–Cr pairs at 3.11 Å, all at 7.12 Å and half at 7.17 Å", "energy_meV_per_magnetic_atom": -22}, {"order": "parallel spins", "energy_meV_per_magnetic_atom": 0}]}, "ground_state": {"method": "r²SCAN+U+rVV10", "program": "dft", "energy_above_hull_meV_per_atom": 0}, "notes_on_the_results": {"notes": ["By their coarse meshes of k-points, the list's energies can be several meV off.", "The crystal's relaxation began in space group C2/m with 10 atoms in the primitive cell, and didn't keep that symmetry.", "Spins are opposed in all of the Cr–Cr pairs at 3.08 Å. The spins form alternating (011) layers, 2.7 Å apart.", "This is the lowest state found from 11 collinear starts. The list's distances and energies, per Cr, are from rougher runs with fewer k-points, on the structure to which parallel spins first relaxed. With the two compared states relaxed and with the full k-points, this state lies 44 meV per Cr below parallel spins. The list leaves out further states, from −22 up.", "Parallel spins gain 10.9 meV per Cr by a distortion that changes the crystal's symmetry, to which an opposed order led, and the comparison allows for that.", "The electrons with a U may settle in several states, and this is the lowest that a search found in this cell. The orbitals with a U have less symmetry than the starting structure, and the atoms were free to follow."]}}